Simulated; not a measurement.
{"formula": "K2NaNpBr8", "space_group": "P2/m", "property": "effective masses", "method": {"name": "r²SCAN+rVV10 without spin–orbit coupling or phonons, as the bare bands' conductivity masses, averaged over each edge's carriers at 300 K", "program": "The DFT code and BoltzTraP2 26.3.1"}, "notes": ["A carrier's mass is the harmonic mean over directions.", "The distance to the next band is the least at one k-point, among the states within 0.1 eV of the edge.", "The moments are held in their order, which a real crystal may have lost at 300 K. Another order, even of nearly the same energy, can halve or double a heavy mass.", "Values are capped at 50 mₑ. A heavier mass is only rough, and the interpolation's noise can make it far too light.", "In reality an actinide's 5f bands are much changed by spin–orbit coupling and by correlation, which are left out, so the figures for any edge that is made of them are only a rough guide.", "The remaining notes are on the crystal's structure and ground state.", "A partly filled 5f shell has several states in r²SCAN, and a calculation can end in one that is up to 0.1 eV per atom above the lowest, with another gap and another ranking of the magnetic orders.", "The ground state's moments on neptunium are the spins alone, without the orbital moments that spin–orbit coupling brings. The real moments on neptunium, and their order, may be quite different, or they may vanish.", "r²SCAN puts the filled 5f levels of neptunium too high and the empty ones too low, so the real gap may be much wider than r²SCAN's, as it was by 1.5 to 2 eV in our tests of three dioxides.", "With spin–orbit coupling a gap in r²SCAN+rVV10 is usually too narrow, so it needn't be nearer the real one than the gap without.", "r²SCAN+rVV10 can choose the wrong magnetic order, or give one to a crystal that really has none."], "caution": "Some of these results are doubtful; see the notes after them.", "structure": {"cell": {"a": 6.789, "b": 8.7, "c": 7.214, "beta": 90.58}, "sites": [["K", "2i", 0, 0.248, 0], ["Na", "1g", 0.5, 0, 0.5], ["Np", "1h", 0.5, 0.5, 0.5], ["Br", "2m", 0.3356, 0, 0.1211], ["Br", "2n", 0.2956, 0.5, 0.1686], ["Br", "4o", 0.2539, 0.2672, 0.6224]], "relaxed_in": "r²SCAN+rVV10", "starting_structure": "a calculated one from the Alexandria database"}, "values": {"electron_mass_mₑ": "over 50", "electron_masses_by_direction_mₑ": {"at 3° from c": "over 50", "along b": "over 50", "at 3° from the normal to the bc plane": "over 50"}, "electron_density_of_states_mass_mₑ": 14, "effective_density_of_conduction_states_at_300_K_per_cm3": 1.4e+21, "distance_to_the_next_conduction_band_of_its_spin_eV": 0.61, "hole_mass_mₑ": 19, "hole_masses_by_direction_mₑ": {"along c": 6.9, "along b": "over 50", "along a": "over 50"}, "hole_density_of_states_mass_mₑ": 12, "effective_density_of_valence_states_at_300_K_per_cm3": 1e+21, "distance_to_the_next_valence_band_of_its_spin_eV": 0.0}, "ground_state": {"method": "r²SCAN+rVV10", "program": "dft", "energy_above_hull_meV_per_atom": 102, "magnetic_order": "antiferromagnetic"}, "notes_on_the_results": {"notes": ["Electrons: 160 mₑ at 3° from c, 250 along b and 1900 at 3° from the normal to the bc plane, with a harmonic mean of 280. Their density-of-states mass, with all bands and valleys, is 14.3 mₑ. At the edge's own wavevector, the next band of its spin lies 0.69 eV higher. Among the states within 0.1 eV of the edge, that vertical distance falls to about 0.61 eV.", "Holes: 6.91 mₑ along c, 150 along b and 270 along a, with a harmonic mean of 19.3. Their density-of-states mass, with all bands and valleys, is 11.7 mₑ. At the edge's own wavevector, the next band of its spin lies 0.04 eV lower. Among the states within 0.1 eV of the edge, that vertical distance falls to zero.", "The gap of these bands, 1.02 eV, is well under HSE06's, 2.07, so their edges may be other states than the real ones, or have other shapes.", "The magnetic cell is twice as large as the crystal's primitive cell. That folds the bands, so the next band can be the same one, brought from another wavevector.", "The remaining notes are on the crystal's structure and ground state.", "The crystal's relaxation moved far from the starting structure."], "on_the_method": {"known_error": "We have no test on magnets or on bands as narrow as its electrons' and holes', whose masses depend strongly on the functional, and whose real carriers often hop as small polarons."}}, "run_times": {"this_property": ["r²SCAN+rVV10 single point with band energies, 4 runs (24 atoms, 60 k-points, spin-polarised): from 58 s (bands at 25 k-points) to 3.3 min (bands at 320 k-points) on 16 vCPUs (AMD EPYC), summing to 8.4 min.", "BoltzTraP2, band interpolation and Boltzmann transport (24 atoms, 16 bands, 141 irreducible k-points): 4 s on 4 vCPUs (Intel Xeon).", "Together these used 2.3 vCPU-hours."]}}